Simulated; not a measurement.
{"material": "Fm-3m Au(111) on P4/mmm TiAl(101)", "family": "joints between two conductors", "design": {"substrate": "TiAl", "film": "Au", "fit": 1}, "method": "One abrupt interface between two stoichiometric slabs in vacuum, at 0 K, with the film strained to the substrate. Indices are on the axes of each space group's standard setting. Each crystal was relaxed beforehand in r²SCAN+rVV10 in VASP. The learned potential PET-MAD ranked its faces and endings, and with D3 chose the arrangement, and but for magnetic metals and some other magnets set the film's thinning and inner displacements and each slab's far face, which DFT holds as they are. r²SCAN+rVV10 in our DFT code (PAW, 480 eV, dipole correction) relaxed up to 6 Å on each side of the interface, and the same atoms of each slab alone, for up to three pairs of endings. The values are those of the pair with the highest work of separation less the cost of its two cuts, which is the potential's less what the bare slabs gain in DFT.", "check_against_measurements": {"summary": "The works were compared with published values for 30 pairs. The 6 pairs of solid elements, whose values rest on estimated surface energies, were 0.27 J/m² off (root mean square), but the 24 of a metal on a carbide, nitride or boride, mostly measured as liquid drops and then raised by 28% (the median by which the solid metals' calculated surface energies exceed their liquids' measured surface tensions), were 1.3 J/m² too high on average, and their differences hardly beat predicting none (1.15 against 1.26 J/m²). The work functions of 41 faces, nearly all of elements, were 0.31 eV off, and 0.11 eV too low on average. Works between other compounds, and the distance, are unchecked. About a fifth of the library was added after this comparison: most of its magnets, ordered alloys and semimetals, every crystal of over 24 atoms, and those with Pr, Nd or a noble gas.", "properties": {"work of separation": {"bar": "missed, with an error in a change of 1.18 J/m², against a bar of 0.45 and 1.44 for predicting no change", "least_change_taken_as_resolved": "1.45 J/m²"}, "contact potential": {"bar": "missed, with an error in a change of 0.41 eV, against a bar of 0.30 and 0.82 for predicting no change", "least_change_taken_as_resolved": "0.45 eV"}}}, "warnings": ["Nothing tests how far the two crystals would react in time, or whether this interface could be grown. Other faces, endings or oxygen contents can give very different values."], "substrate": {"formula": "TiAl", "space_group": "P4/mmm", "lattice_lengths_A": [2.806, 2.806, 4.061], "face": "(101)", "cells_in_the_ending": 1, "outer_planes_before_relaxing": "TiAl, TiAl at 2.3 Å", "on_the_relaxed_bare_face": "each element's outermost atom lies at a depth of 0.0 Å for Al and 0.1 Å for Ti", "bare_work_function_eV": 4.4}, "film": {"formula": "Au", "space_group": "Fm-3m", "lattice_lengths_A": [4.112, 4.112, 4.112], "face": "(111)", "cells_in_the_ending": 1, "outer_planes_before_relaxing": "Au, Au at 2.4 Å", "note": "The lattice lengths are the unstrained crystal's, and the bare levels the strained film's.", "bare_work_function_eV": 5.38}, "fit": "4 cells of Au(111) on 2 of TiAl(101), with [1-10] along [010], in 27.7 Å² and 40 atoms; the film is strained by −2.0% and −3.5% in the plane and +3.7% along its normal", "values": {"work_of_separation_J_per_m2": 3.41, "shortest_distance_across_A": 2.72, "contact_potential_eV": 0.98}, "standard_errors": {}, "definitions": {"work_of_separation_J_per_m2": "The energy to part the interface into two relaxed slabs, with the film still strained.", "shortest_distance_across_A": "The shortest distance between an atom of the substrate and one of the film.", "contact_potential_eV": "The film's work function less the substrate's, on the bare faces that join."}, "search": ["the learned potential PET-MAD, with D3's dispersion, relaxed 32 placings, and has a work of separation of 3.49 J/m² for this one", "TiAl ends, before relaxing and in one cell of its face, in TiAl, TiAl at 2.3 Å", "TiAl's (101) is (111) on the fcc-like axes that are often used for it"], "other_endings": [], "bonding": "shortest distance across 2.72 Å (Au–Al, the film's atom first); contacts within 1.17 times their covalent radii and 0.7 Å of both atoms' shortest: Au–Al 21.7 per nm² at 2.72–2.74 Å, Au–Ti 21.7 per nm² at 2.77–2.81 Å", "structure": {"cell_A": [[-5.612, 0.0, 0.0], [-2.806, -4.936, 0.0], [0.0, 0.0, 34.56]], "symbols": "Ti Al Ti Al Ti Al Ti Al Ti Al Ti Al Ti Al Ti Al Ti Al Ti Al Au Au Au Au Au Au Au Au Au Au Au Au Au Au Au Au Au Au Au Au", "substrate_atoms": 20, "positions_from_the_learned_potential_A": [[-5.61, -1.43, 6.69], [-4.21, -3.88, 6.56], [-5.61, -4.78, 8.97], [-4.21, -2.31, 8.94], [-5.61, -3.19, 11.25], [-4.21, -0.72, 11.25], [-5.61, -1.61, 13.55], [-4.21, -4.07, 13.54], [-5.62, -4.92, 15.78], [-4.21, -2.46, 15.85], [-2.81, -1.43, 6.69], [-7.02, -3.88, 6.56], [-2.81, -4.78, 8.97], [-1.4, -2.31, 8.94], [-2.81, -3.19, 11.25], [-1.4, -0.72, 11.25], [-2.81, -1.61, 13.55], [-7.02, -4.07, 13.54], [-2.81, -4.92, 15.78], [-1.41, -2.46, 15.86], [-7.03, -4.17, 28.0], [-5.62, -3.34, 25.46], [-2.82, -0.06, 23.0], [-7.03, -4.16, 20.51], [-5.63, -3.32, 18.02], [-4.22, -4.17, 28.0], [-2.82, -3.34, 25.46], [-5.63, -0.06, 23.0], [-4.22, -4.16, 20.51], [-2.82, -3.33, 18.02], [-2.82, -1.7, 28.0], [-1.42, -0.88, 25.46], [-7.03, -2.52, 23.0], [-2.82, -1.7, 20.51], [-1.41, -0.86, 18.03], [-5.62, -1.7, 28.0], [-4.22, -0.88, 25.46], [-4.22, -2.52, 23.0], [-5.62, -1.7, 20.51], [-4.22, -0.85, 18.03]], "relaxed_positions_A": [[-5.61, -1.43, 6.69], [-4.21, -3.88, 6.56], [-5.61, -4.78, 8.97], [-4.21, -2.31, 8.94], [-5.61, -3.19, 11.25], [-4.21, -0.72, 11.25], [-5.62, -1.64, 13.57], [-4.22, -4.1, 13.55], [-5.63, -4.96, 15.79], [-4.22, -2.48, 15.87], [-2.81, -1.43, 6.69], [-7.02, -3.88, 6.56], [-2.81, -4.78, 8.97], [-1.4, -2.31, 8.94], [-2.81, -3.19, 11.25], [-1.4, -0.72, 11.25], [-2.82, -1.64, 13.57], [-7.03, -4.1, 13.55], [-2.82, -4.96, 15.79], [-1.42, -2.48, 15.87], [-6.94, -4.12, 28.01], [-5.54, -3.29, 25.48], [-2.74, -0.0, 23.01], [-6.99, -4.14, 20.55], [-5.63, -3.33, 18.04], [-4.14, -4.12, 28.01], [-2.74, -3.29, 25.48], [-5.54, -0.0, 23.01], [-4.18, -4.14, 20.55], [-2.82, -3.33, 18.04], [-2.73, -1.65, 28.01], [-1.33, -0.82, 25.48], [-6.95, -2.47, 23.01], [-2.78, -1.67, 20.56], [-1.42, -0.85, 18.08], [-5.54, -1.65, 28.01], [-4.14, -0.82, 25.48], [-4.14, -2.47, 23.01], [-5.58, -1.67, 20.56], [-4.22, -0.85, 18.08]], "largest_force_eV_per_A": 0.013}, "run_times": ["structure search with the learned potential PET-MAD and D3 (40 atoms): 90 s on 16 vCPUs (AMD EPYC).", "r²SCAN+rVV10 relaxation of a slab in our DFT code, 3 runs (20 to 40 atoms): 25 to 70 s each on 16 vCPUs (AMD EPYC, Intel Xeon).", "r²SCAN+rVV10 single point of a slab in our DFT code, 3 runs (20 to 40 atoms): 11 to 74 s each on 16 vCPUs (AMD EPYC, Intel Xeon)."]}